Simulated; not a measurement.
{"formula": "ZnSe", "space_group": "F-43m", "property": "the optical frequencies, with the atoms that move in each", "method": {"name": "lattice dynamics at Γ, starting from the crystal as relaxed in vdW-DF2", "program": "VASP 6.6.1", "run_in": "vdW-DF2", "as_run": ["VASP calculated the vibrations at Γ from displacements in vdW-DF2, for the relaxed crystal."], "in_general": "The harmonic frequencies at the zone centre of the primitive cell are calculated in the ground state's own method and magnetic order, for a metal or an insulator. They leave out the longitudinal shift, anharmonicity and the rest of the zone, so they can't show that a crystal is stable. Against 15 or more crystals' measurements, r²SCAN's and HSE06's highest frequency was typically 2 or 3% off, more if soft. Our DFT code gives the force constants, or VASP the forces on displaced atoms, from which our own scripts take them. The scripts impose the crystal's symmetry and the acoustic sum rule, and find the modes."}, "notes": ["VASP calculated the vibrations at Γ from displacements in vdW-DF2, for the relaxed crystal."], "structure": {"cell": {"a": 5.895}, "sites": [["Zn", "4a", 0, 0, 0], ["Se", "4c", 0.25, 0.25, 0.25]], "relaxed_in": "vdW-DF2", "starting_structure": "a measured one from the Crystallography Open Database"}, "values": {"lowest_optical_vibration_at_Γ_in_cm⁻¹": 175, "highest_vibration_at_Γ_without_the_longitudinal_shift_in_cm⁻¹": 175}, "notes_on_the_results": {"notes": ["Optical vibrations at Γ in cm⁻¹: 175 (×3). Its kinetic energy is 55% Zn and 45% Se. In a polar crystal these are the transverse frequencies.", "Each element's frequency in cm⁻¹, if one of its atoms moved in every primitive cell, all in step, with the other atoms held, as a root mean square over sites and directions: Zn 129 and Se 117. The root mean square of all the frequencies at Γ, with the three acoustic ones as zero, is 123 cm⁻¹."]}, "run_times": {"this_calculation": ["VASP, vdW-DF2 forces in one displaced cell for Γ phonons, 2 runs (2 atoms, 9×9×9 k-mesh): 30 to 31 s each on 16 vCPUs (Intel Xeon)."]}}